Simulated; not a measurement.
{"series": "recombinative desorption, as the site changes (reaction: Cl* + H* → HCl(g); crystal: Si; face: (001)-2×1; cover of the other sites: H; site's atoms: Si and Sn)", "what_changes": "the site", "about": "These values are gathered from the members' own records, and the series may have further members that aren't given here. A pair of members is compared in the methods that have both. The methods disagree on it if two put it in opposite orders, each by more than any stated margin, and it's otherwise too close to tell if one is within that margin. Signs are counted likewise. A percentage is null where the mean size is within the margin. Agreement between methods doesn't show that they're right.", "quantities": [{"quantity": "the barrier from the lowest earlier minimum on the surface to the saddle, in eV", "methods_and_checks": ["Plane-wave PAW DFT on slabs in the DFT code, with no zero-point terms. A learned potential proposed the structures, r²SCAN+rVV10 converged them, and any other method is a single point on those. This sort of step missed our check against measurements. Against 6 measured barriers to the desorption of H₂ from Si, Ge and diamond, and of HCl and HBr from Ge, with zero-point terms added and the lowest of our mechanisms for each, r²SCAN+rVV10 was off by 0.33 eV on average (15% of their mean size), and too high in 4. On the same structures the error was 0.34 eV (15%) in HSE06-D3(BJ), 0.43 eV (19%) in rev-vdW-DF2, 0.49 eV (21%) in RPBE. Of 8 differences over 0.3 eV between those cases, r²SCAN+rVV10 had the right sign in 8, and was off by 0.63 eV (39%) on average. Most of the references rest on desorption peaks with an assumed prefactor, and are uncertain by about 15%. The largest misses, on diamond, are each for one mechanism. RPBE has no dispersion term, so can put a state that dispersion binds, as it does a large adsorbed molecule, far too high. The methods' agreement is therefore also counted without it. A value “on a cluster” is a hybrid's on the slab, corrected to the named method on a cluster that is cut from it, and so isn't independent of that hybrid's."], "members": [{"member": "at neighbouring atoms of two dimers in one row (Si–Cl and Sn–H)", "note": "Its own record lists a doubt. Its saddle is very loose, or another motion's.", "r²SCAN+rVV10": 2.25, "CCSD(T) on a cluster": 2.31, "HSE06-D3(BJ)": 2.23, "rev-vdW-DF2": 1.93, "RPBE": 1.92, "ωB97M-V on a cluster": 2.36}, {"member": "at the two atoms of one dimer (Si–Cl and Sn–H)", "r²SCAN+rVV10": 2.02, "CCSD(T) on a cluster": 2.15, "HSE06-D3(BJ)": 2.02, "rev-vdW-DF2": 1.76, "RPBE": 1.78, "ωB97M-V on a cluster": 2.2}], "agreement": {"margin": 0.03, "all methods but CCSD(T) on a cluster and RPBE and ωB97M-V on a cluster": {"on_each_member's_sign": {"agree": 2, "disagree": 0}, "on_each_pair's_order": {"agree": 1, "disagree": 0}}, "all methods": {"on_each_member's_sign": {"agree": 2, "disagree": 0}, "on_each_pair's_order": {"agree": 1, "disagree": 0}}, "HSE06-D3(BJ) against r²SCAN+rVV10": {"on_each_member's_sign": {"agree": 2, "disagree": 0}, "on_each_pair's_order": {"agree": 1, "disagree": 0}, "mean_difference": -0.01, "mean_absolute_difference_as_percent_of_the_mean_size": 0.5, "mean_absolute_difference_in_changes_between_members_as_percent_of_their_mean_size": 8.7}, "rev-vdW-DF2 against r²SCAN+rVV10": {"on_each_member's_sign": {"agree": 2, "disagree": 0}, "on_each_pair's_order": {"agree": 1, "disagree": 0}, "mean_difference": -0.29, "mean_absolute_difference_as_percent_of_the_mean_size": 13.6, "mean_absolute_difference_in_changes_between_members_as_percent_of_their_mean_size": 26.1}, "CCSD(T) on a cluster against r²SCAN+rVV10": {"on_each_member's_sign": {"agree": 2, "disagree": 0}, "on_each_pair's_order": {"agree": 1, "disagree": 0}, "mean_difference": 0.095, "mean_absolute_difference_as_percent_of_the_mean_size": 4.4, "mean_absolute_difference_in_changes_between_members_as_percent_of_their_mean_size": 30.4}, "RPBE against r²SCAN+rVV10": {"on_each_member's_sign": {"agree": 2, "disagree": 0}, "on_each_pair's_order": {"agree": 1, "disagree": 0}, "mean_difference": -0.285, "mean_absolute_difference_as_percent_of_the_mean_size": 13.3, "mean_absolute_difference_in_changes_between_members_as_percent_of_their_mean_size": 39.1}, "ωB97M-V on a cluster against r²SCAN+rVV10": {"on_each_member's_sign": {"agree": 2, "disagree": 0}, "on_each_pair's_order": {"agree": 1, "disagree": 0}, "mean_difference": 0.145, "mean_absolute_difference_as_percent_of_the_mean_size": 6.8, "mean_absolute_difference_in_changes_between_members_as_percent_of_their_mean_size": 30.4}}}, {"quantity": "the largest rise on the whole way from the reactants to the products, any desorption included, in eV", "methods_and_checks": ["Plane-wave PAW DFT on slabs in the DFT code, with no zero-point terms. A learned potential proposed the structures, r²SCAN+rVV10 converged them, and any other method is a single point on those. This sort of step missed our check against measurements. Against 6 measured barriers to the desorption of H₂ from Si, Ge and diamond, and of HCl and HBr from Ge, with zero-point terms added and the lowest of our mechanisms for each, r²SCAN+rVV10 was off by 0.33 eV on average (15% of their mean size), and too high in 4. On the same structures the error was 0.34 eV (15%) in HSE06-D3(BJ), 0.43 eV (19%) in rev-vdW-DF2, 0.49 eV (21%) in RPBE. Of 8 differences over 0.3 eV between those cases, r²SCAN+rVV10 had the right sign in 8, and was off by 0.63 eV (39%) on average. Most of the references rest on desorption peaks with an assumed prefactor, and are uncertain by about 15%. The largest misses, on diamond, are each for one mechanism. RPBE has no dispersion term, so can put a state that dispersion binds, as it does a large adsorbed molecule, far too high. The methods' agreement is therefore also counted without it. A value “on a cluster” is a hybrid's on the slab, corrected to the named method on a cluster that is cut from it, and so isn't independent of that hybrid's."], "members": [{"member": "at neighbouring atoms of two dimers in one row (Si–Cl and Sn–H)", "note": "Its own record lists a doubt.", "r²SCAN+rVV10": 2.55, "HSE06-D3(BJ)": 2.55, "rev-vdW-DF2": 2.21, "RPBE": 1.92, "ωB97M-V on a cluster": 2.73}, {"member": "at the two atoms of one dimer (Si–Cl and Sn–H)", "r²SCAN+rVV10": 2.33, "CCSD(T) on a cluster": 2.27, "HSE06-D3(BJ)": 2.29, "rev-vdW-DF2": 2.01, "RPBE": 1.78, "ωB97M-V on a cluster": 2.42}], "agreement": {"margin": 0.03, "all methods but RPBE and ωB97M-V on a cluster and CCSD(T) on a cluster": {"on_each_member's_sign": {"agree": 2, "disagree": 0}, "on_each_pair's_order": {"agree": 1, "disagree": 0}}, "all methods": {"on_each_member's_sign": {"agree": 2, "disagree": 0}, "on_each_pair's_order": {"agree": 1, "disagree": 0}}, "HSE06-D3(BJ) against r²SCAN+rVV10": {"on_each_member's_sign": {"agree": 2, "disagree": 0}, "on_each_pair's_order": {"agree": 1, "disagree": 0}, "mean_difference": -0.02, "mean_absolute_difference_as_percent_of_the_mean_size": 0.8, "mean_absolute_difference_in_changes_between_members_as_percent_of_their_mean_size": 18.2}, "rev-vdW-DF2 against r²SCAN+rVV10": {"on_each_member's_sign": {"agree": 2, "disagree": 0}, "on_each_pair's_order": {"agree": 1, "disagree": 0}, "mean_difference": -0.33, "mean_absolute_difference_as_percent_of_the_mean_size": 13.5, "mean_absolute_difference_in_changes_between_members_as_percent_of_their_mean_size": 9.1}, "RPBE against r²SCAN+rVV10": {"on_each_member's_sign": {"agree": 2, "disagree": 0}, "on_each_pair's_order": {"agree": 1, "disagree": 0}, "mean_difference": -0.59, "mean_absolute_difference_as_percent_of_the_mean_size": 24.2, "mean_absolute_difference_in_changes_between_members_as_percent_of_their_mean_size": 36.4}, "ωB97M-V on a cluster against r²SCAN+rVV10": {"on_each_member's_sign": {"agree": 2, "disagree": 0}, "on_each_pair's_order": {"agree": 1, "disagree": 0}, "mean_difference": 0.135, "mean_absolute_difference_as_percent_of_the_mean_size": 5.5, "mean_absolute_difference_in_changes_between_members_as_percent_of_their_mean_size": 40.9}}}, {"quantity": "the reaction energy, in eV", "methods_and_checks": ["Plane-wave PAW DFT on slabs in the DFT code, with no zero-point terms. A learned potential proposed the structures, r²SCAN+rVV10 converged them, and any other method is a single point on those. This sort of step missed our check against measurements. Against 6 measured barriers to the desorption of H₂ from Si, Ge and diamond, and of HCl and HBr from Ge, with zero-point terms added and the lowest of our mechanisms for each, r²SCAN+rVV10 was off by 0.33 eV on average (15% of their mean size), and too high in 4. On the same structures the error was 0.34 eV (15%) in HSE06-D3(BJ), 0.43 eV (19%) in rev-vdW-DF2, 0.49 eV (21%) in RPBE. Of 8 differences over 0.3 eV between those cases, r²SCAN+rVV10 had the right sign in 8, and was off by 0.63 eV (39%) on average. Most of the references rest on desorption peaks with an assumed prefactor, and are uncertain by about 15%. The largest misses, on diamond, are each for one mechanism. RPBE has no dispersion term, so can put a state that dispersion binds, as it does a large adsorbed molecule, far too high. The methods' agreement is therefore also counted without it. A value “on a cluster” is a hybrid's on the slab, corrected to the named method on a cluster that is cut from it, and so isn't independent of that hybrid's."], "members": [{"member": "at neighbouring atoms of two dimers in one row (Si–Cl and Sn–H)", "note": "Its own record lists a doubt.", "r²SCAN+rVV10": 2.55, "HSE06-D3(BJ)": 2.55, "rev-vdW-DF2": 2.21, "RPBE": 1.89, "ωB97M-V on a cluster": 2.73}, {"member": "at the two atoms of one dimer (Si–Cl and Sn–H)", "r²SCAN+rVV10": 2.33, "CCSD(T) on a cluster": 2.27, "HSE06-D3(BJ)": 2.29, "rev-vdW-DF2": 2.01, "RPBE": 1.67, "ωB97M-V on a cluster": 2.42}], "agreement": {"margin": 0.03, "all methods but RPBE and ωB97M-V on a cluster and CCSD(T) on a cluster": {"on_each_member's_sign": {"agree": 2, "disagree": 0}, "on_each_pair's_order": {"agree": 1, "disagree": 0}}, "all methods": {"on_each_member's_sign": {"agree": 2, "disagree": 0}, "on_each_pair's_order": {"agree": 1, "disagree": 0}}, "HSE06-D3(BJ) against r²SCAN+rVV10": {"on_each_member's_sign": {"agree": 2, "disagree": 0}, "on_each_pair's_order": {"agree": 1, "disagree": 0}, "mean_difference": -0.02, "mean_absolute_difference_as_percent_of_the_mean_size": 0.8, "mean_absolute_difference_in_changes_between_members_as_percent_of_their_mean_size": 18.2}, "rev-vdW-DF2 against r²SCAN+rVV10": {"on_each_member's_sign": {"agree": 2, "disagree": 0}, "on_each_pair's_order": {"agree": 1, "disagree": 0}, "mean_difference": -0.33, "mean_absolute_difference_as_percent_of_the_mean_size": 13.5, "mean_absolute_difference_in_changes_between_members_as_percent_of_their_mean_size": 9.1}, "RPBE against r²SCAN+rVV10": {"on_each_member's_sign": {"agree": 2, "disagree": 0}, "on_each_pair's_order": {"agree": 1, "disagree": 0}, "mean_difference": -0.66, "mean_absolute_difference_as_percent_of_the_mean_size": 27.0, "mean_absolute_difference_in_changes_between_members_as_percent_of_their_mean_size": 0.0}, "ωB97M-V on a cluster against r²SCAN+rVV10": {"on_each_member's_sign": {"agree": 2, "disagree": 0}, "on_each_pair's_order": {"agree": 1, "disagree": 0}, "mean_difference": 0.135, "mean_absolute_difference_as_percent_of_the_mean_size": 5.5, "mean_absolute_difference_in_changes_between_members_as_percent_of_their_mean_size": 40.9}}}]}